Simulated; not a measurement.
{"formula": "CaRhSb2", "space_group": "P4/nmm", "property": "magnetic ground state among collinear orders", "method": {"name": "r²SCAN", "program": "dft", "known_error": "On metals with no moment on V to Ni or in an f shell in our tests, it told rightly whether a magnet has a net moment or is an antiferromagnet in 4 of 7, gave moments to 7 of 18 that have no magnetic order, and made weak magnets' moments several times too large. Its competing phases and elements may have used any of our builds. Put on one zero, their energies agreed within 0.13 meV per atom in nine of ten, but about one magnetic run in fifty ended in another state."}, "notes": ["The moments are spins alone, and a site's is that within a sphere whose radius is about 0.4 of its atom's shortest bond.", "The values with spin–orbit coupling rest on a further run, with no atom moved and the spins started along c. All the others leave it out.", "The polarisation is averaged over about 0.1 eV."], "caution": "Some of these results are doubtful; see the notes after them.", "values": {"magnetic_order": "ferromagnetic", "kind_of_order_is_decided_in_this_method": false, "net_moment_μB_per_formula_unit": 0.28, "magnetisation_T": 0.034, "site_moments_μB": {"Rh": 0.26}, "spin_polarisation_at_fermi_level_percent": 21, "with_spin_orbit": {"sizes_of_spin_moments_μB": {"Rh": 0.27}, "net_spin_moment_μB_per_formula_unit": 0.33}, "without_it_on_the_same_k_points": {"sizes_of_spin_moments_μB": {"Rh": 0.28}, "net_spin_moment_μB_per_formula_unit": 0.34}, "list_of_orders": [{"order": "parallel spins", "energy_meV_per_magnetic_atom": 0}, {"order": "spins opposed in all of the Rh–Rh pairs at 10.13 Å", "energy_meV_per_magnetic_atom": 0.8}, {"order": "no moments", "energy_meV_per_magnetic_atom": 6.9}]}, "structure": {"origin_choice": 2, "cell": {"a": 4.361, "c": 10.179}, "sites": [["Ca", "2c", 0.25, 0.25, 0.2534], ["Rh", "2a", 0.75, 0.25, 0], ["Sb", "2b", 0.75, 0.25, 0.5], ["Sb", "2c", 0.25, 0.25, 0.8578]], "relaxed_in": "r²SCAN", "starting_structure": "a calculated one from the Alexandria database"}, "ground_state": {"method": "r²SCAN", "program": "dft", "energy_above_hull_meV_per_atom": 71}, "notes_on_the_results": {"notes": ["By their coarse meshes of k-points, the list's energies can be several meV off.", "The magnetic order is undecided, since the lowest states are too close to rank with confidence. The values are for one of them. DFT often gives a metal weak moments that the real one lacks, so this one's may not be real.", "This is the lowest state found from nine collinear starts. The list's distances and energies, per Rh, are from rougher runs with fewer k-points, on the structure relaxed from parallel spins. With the two compared states relaxed and with the full k-points, the best other state lies 0.4 meV per Rh higher."]}}